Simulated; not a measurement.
{"formula": "CdNiIO6", "space_group": "P-31c", "property": "relaxed structure and formation energy", "method": {"name": "r²SCAN", "program": "our DFT code", "known_error": "On oxides and halides in our tests, it missed measured formation enthalpies by 0.07 eV per atom and volumes by 1% on average. Its competing phases and elements may have used any of our builds. Put on one zero, their energies agreed within 0.13 meV per atom in nine of ten, but about one magnetic run in fifty ended in another state."}, "notes": ["A learned potential took the relaxation's first steps, and DFT finished it. No distortion of lower symmetry was looked for, except any that an order of spins or orbitals brings, so the crystal may be unstable against one.", "The values with spin–orbit coupling rest on a further run, with no atom moved and the spins started along c. All the others leave it out. In our tests on six compounds, our DFT code and VASP differed by 0.01 eV per atom on average in the coupling's effect on the formation energy.", "The hull is built from a list of measured and predicted phases of these elements, in the same method. Most of those were relaxed by a learned potential and then loosely by DFT, which in a few left the potential's cell as it was.", "In our tests the cohesive energies of 22 transition metals missed by 0.4 eV per atom on average, and a compound carries its elements' errors in proportion.", "Our list of phases has no other structure of this formula, so none was compared.", "Its gap is called direct or indirect in the zone of the magnetic cell, which is twice as large as the crystal's primitive cell and folds its bands.", "r²SCAN can choose the wrong magnetic order, or give one to a crystal that really has none."], "caution": "Some of these results are doubtful; see the notes after them.", "values": {"formation_energy_eV_per_atom": -0.786, "energy_above_hull_meV_per_atom": 0, "cohesive_energy_eV_per_atom": 3.46, "band_gap_eV": 0.68, "gap_is_direct": false, "least_direct_gap_eV": 0.82, "density_g_per_cm3": 6.12, "volume_Å3_per_atom": 11.89, "magnetic_order": "antiferromagnetic", "kind_of_order_is_decided_in_this_method": false, "net_moment_μB_per_formula_unit": 0.0, "formation_energy_with_spin_orbit_eV_per_atom": -0.775, "band_gap_with_spin_orbit_eV": 0.67, "dimensions_of_bonding": 3, "is_polar": false, "nearest_neighbours_Å": {"I–O": 1.89, "Ni–O": 1.94, "Cd–O": 2.31}, "neighbours": {"Cd": "6 O at 2.31 Å [CdO₆ octahedron]", "Ni": "6 O at 1.94 Å [NiO₆ octahedron, angles 80 to 94°]", "I": "6 O at 1.89 Å [IO₆ octahedron, angles 83 to 94°]", "O": "1 I at 1.89 Å, 1 Ni at 1.94 Å (I–O–Ni 99°) and 1 Cd at 2.31 Å"}, "shortest_distances_of_other_pairs_Å": {"Cd–Ni": 3.79}, "lowest_mixture_of_other_formulas": [{"formula": "Cd(IO3)2", "space_group": "P2_12_12_1", "share_of_atoms": 0.5, "formation_energy_eV_per_atom": -0.593, "structure_is_from": "the Materials Project"}, {"formula": "Cd2Ni3O8", "space_group": "C2/m", "share_of_atoms": 0.361, "formation_energy_eV_per_atom": -1.062, "structure_is_by_analogy": true}, {"formula": "O2", "space_group": "C2/m", "share_of_atoms": 0.069, "formation_energy_eV_per_atom": -0.028, "structure_is_from": "the Materials Project"}, {"formula": "Ni2O3", "space_group": "R-3c", "share_of_atoms": 0.069, "formation_energy_eV_per_atom": -1.069, "structure_is_by_analogy": true}], "energy_above_that_mixture_meV_per_atom": -30}, "structure": {"cell": {"a": 5.04, "c": 9.725}, "sites": [["Cd", "2b", 0, 0, 0], ["Ni", "2c", "1/3", "2/3", 0.25], ["I", "2d", "2/3", "1/3", 0.25], ["O", "12i", 0.008, 0.3725, 0.6415]], "relaxed_in": "r²SCAN", "before_relaxation": {"source": "a calculated one from the Alexandria database", "space_group": "P-31c", "cell": {"a": 5.153, "c": 9.763}, "sites": [["Cd", "2b", 0, 0, 0], ["Ni", "2c", "1/3", "2/3", 0.25], ["I", "2d", "2/3", "1/3", 0.25], ["O", "12i", 0.014, 0.3759, 0.64]]}}, "notes_on_the_results": {"notes": ["The lowest orders lie so close that the rougher and the final runs rank them differently, so the kind of order isn't decided.", "Through its 6 O, Cd shares corners with 6 Ni and 6 I. Through its 6 O, Ni shares edges with 3 I, and corners with 6 Cd. Through its 6 O, I shares edges with 3 Ni, and corners with 6 Cd.", "The formation energy is relative to hcp Cd, ferromagnetic fcc Ni, solid I₂ and O₂ molecules.", "In its magnetic order, a distortion strains the crystal by up to 2.0% and shifts atoms by up to 0.08 Å, which is averaged out in the structure that is given. Before that averaging, Ni has 6 O (2 at 1.87, 2 at 1.90 and 2 at 2.05 Å).", "Without a U, the gap in r²SCAN of a compound with moments on an open d shell can be several times too narrow."]}, "run_times": {"relaxation_and_ground_state": ["The learned potential PET-OMat, first guess at the structure, which DFT may not use (18 atoms): 9 s on 4 vCPUs (Intel Xeon).", "Our DFT code, r²SCAN single point, 6 runs (18 atoms): from 8 s (108 k-points, light settings) to 30 s (108 k-points, spin-polarised, light settings) on 4 vCPUs (Intel Xeon), summing to 1.8 min.", "Our DFT code, r²SCAN single point, 14 runs (spin-polarised): from 11 s (36 atoms, 72 k-points, light settings) to 5.2 min (36 atoms, 300 k-points) on 16 vCPUs, summing to 11 min.", "Our DFT code, r²SCAN relaxation, 5 runs (spin-polarised): from 37 s (18 atoms, 256 k-points, 6 steps) to 3.9 min (36 atoms, 300 k-points, 3 steps) on 16 vCPUs, summing to 11 min.", "Our DFT code, r²SCAN single point with band energies, 4 runs (36 atoms, spin-polarised): from 61 s (45 k-points, bands at 15 k-points) to 10 min (300 k-points, bands at 44 k-points) on 16 vCPUs (Intel Xeon), summing to 24 min.", "Our DFT code, r²SCAN+SOC single point with band energies (36 atoms, 45 k-points, bands at 15 k-points): 2.8 min on 16 vCPUs (Intel Xeon).", "Together these used 13 vCPU-hours."]}}